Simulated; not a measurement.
{"formula": "Sr3Co2O4Cl2", "space_group": "I4/mmm", "property": "relaxed structure and formation energy", "method": {"name": "r²SCAN+U (U = 2.3 eV on Co)", "program": "dft", "known_error": "On oxides and halides with a U in our tests, it missed measured formation enthalpies by 0.03 eV per atom and volumes by 1% on average. Its competing phases and elements may have used any of our builds. Put on one zero, their energies agreed within 0.13 meV per atom in nine of ten, but about one magnetic run in fifty ended in another state."}, "notes": ["A learned potential took the relaxation's first steps, and DFT finished it. No distortion of lower symmetry was looked for, except any that an order of spins or orbitals brings, so the crystal may be unstable against one.", "The hull is built from a list of measured and predicted phases of these elements, in the same method. Most of those were relaxed by a learned potential and then loosely by DFT, which in a few left the potential's cell as it was.", "The energies of the metals with a U, and of O₂, F₂ and Cl₂, each have a shift that is fitted to measured formation enthalpies.", "A label such as Sr1 counts that element's sites, in the structure's order.", "The formation energy is relative to fcc Sr (ferromagnetic in r²SCAN, unlike the real metal; the moments lower that metal by about 8 meV per Sr atom), Co's fitted energy, O₂'s fitted energy and Cl₂'s fitted energy.", "Our list of phases has no other structure of this formula, so none was compared.", "Its gap is called direct or indirect in the zone of the magnetic cell, which is twice as large as the crystal's primitive cell and folds its bands.", "In our tests on oxides, the gap in r²SCAN with a U missed measured ones by 0.5 eV on average, and was about as often too wide as too narrow.", "r²SCAN+U can choose the wrong magnetic order, or give one to a crystal that really has none."], "caution": "Some of these results are doubtful; see the notes after them.", "values": {"formation_energy_eV_per_atom": -2.349, "energy_above_hull_meV_per_atom": 26, "band_gap_eV": 2.0, "gap_is_direct": false, "least_direct_gap_eV": 2.33, "density_g_per_cm3": 4.75, "volume_Å3_per_atom": 16.37, "magnetic_order": "antiferromagnetic", "kind_of_order_is_decided_in_this_method": true, "net_moment_μB_per_formula_unit": 0.0, "dimensions_of_bonding": 3, "is_polar": false, "nearest_neighbours_Å": {"Co–O": 2.01, "Sr–O": 2.6, "Co–Cl": 2.85}, "neighbours": {"Sr1": "8 O at 2.64 Å [SrO₈ cube]", "Sr2": "4 O at 2.60 Å and 5 Cl (4 at 3.07 and 1 at 3.28 Å)", "Co": "4 O at 2.01 Å and 1 Cl at 2.85 Å [CoO₄Cl square pyramid]", "O": "2 Co at 2.01 Å (178° apart) and 4 Sr (2 at 2.60 and 2 at 2.64 Å)", "Cl": "1 Co at 2.85 Å and 5 Sr (4 at 3.07 and 1 at 3.28 Å)"}, "shortest_distances_of_other_pairs_Å": {"Sr–Co": 3.3, "Co–Co": 3.36, "Sr–Sr": 3.37}, "lowest_mixture_of_other_formulas": [{"formula": "Sr2CoO2Cl2", "space_group": "I4/mmm", "share_of_atoms": 0.636, "formation_energy_eV_per_atom": -2.5, "structure_is_from": "the Materials Project"}, {"formula": "SrCoO2", "space_group": "Cmcm", "share_of_atoms": 0.364, "formation_energy_eV_per_atom": -2.158, "structure_is_from": "our own calculations"}], "energy_above_that_mixture_meV_per_atom": 26}, "structure": {"cell": {"a": 4.013, "c": 22.365}, "sites": [["Sr", "2a", 0, 0, 0], ["Sr", "4e", 0, 0, 0.1505], ["Co", "4e", 0, 0, 0.4249], ["O", "8g", 0, 0.5, 0.0768], ["Cl", "4e", 0, 0, 0.2973]], "relaxed_in": "r²SCAN+U (U = 2.3 eV on Co)", "before_relaxation": {"source": "a calculated one from the Materials Project", "space_group": "I4/mmm", "cell": {"a": 4.062, "c": 22.534}, "sites": [["Sr", "2a", 0, 0, 0], ["Sr", "4e", 0, 0, 0.1492], ["Co", "4e", 0, 0, 0.4196], ["O", "8g", 0, 0.5, 0.0775], ["Cl", "4e", 0, 0, 0.3004]]}}, "notes_on_the_results": {"notes": ["Through its 8 O, Sr1 shares faces with 2 Sr, edges with 4 Sr and 8 Co, and corners with 8 Sr. Through its 4 O and 5 Cl, Sr2 shares faces with 5 Sr and 4 Co, edges with 4 Sr, and corners with 8 Sr and 1 Co. Through its 4 O and 1 Cl, Co shares faces with 4 Sr, edges with 4 Sr, and corners with 1 Sr and 4 Co (Co–O–Co 178°).", "The relaxed crystal is itself among the listed phases, one from the Materials Project, and the Materials Project or the COD lists a sample in its space group.", "Occupations of the d shells' natural orbitals, out of 1 for each spin, with U = 2.3 eV on Co: Co, majority 1.00 × 3, 0.98, 0.97 and minority 0.99, 0.95, 0.25, 0.08, 0.06.", "The electrons with a U may settle in several states, and this is the lowest that a search found in this cell. The orbitals with a U have less symmetry than the starting structure, and the atoms were free to follow."]}, "run_times": {"relaxation_and_ground_state": ["r²SCAN+U single point, 14 runs: from 9 s (11 atoms, 49 k-points, spin-polarised) to 29 s (11 atoms, 243 k-points, spin-polarised) on 4 vCPUs (AMD EPYC), summing to 4.4 min.", "r²SCAN+U single point, 5 runs (22 atoms, spin-polarised): from 13 s (64 k-points, light settings) to 30 s (100 k-points) on 16 vCPUs (AMD EPYC), summing to 99 s.", "r²SCAN+U search for the lowest filling of the orbitals, 2 runs (spin-polarised, light settings): 9 s (22 atoms, 9 k-points) and 2.6 min (11 atoms, 25 k-points) on 4 vCPUs (AMD EPYC).", "r²SCAN+U relaxation, 2 runs (spin-polarised): 17 s (11 atoms, 100 k-points, 6 steps) and 17 s (22 atoms, 32 k-points, 5 steps) on 16 vCPUs (AMD EPYC).", "r²SCAN+U single point with band energies, 2 runs (22 atoms, 100 k-points, spin-polarised): 39 s (bands at 31 k-points) and 42 s (bands at 50 k-points) on 16 vCPUs (AMD EPYC).", "Together these used 86 vCPU-minutes."]}}